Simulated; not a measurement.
{"material": "amorphous Ge₃₀Se₇₀", "family": "selector and phase-change alloys", "design": {"base": "Se", "second": "Ge", "second_percent": 30, "third": null, "third_percent": 0, "fourth": null, "fourth_percent": 0}, "nominal_atomic_percent": {"Ge": 30.0, "Se": 70.0}, "method": "A learned potential (a NEP) cooled 6 melts of about 100 atoms (starting temperature 1200 K) at 0.7 K/ps, under 0.3 GPa, and another, PET-MAD, annealed them. r²SCAN+rVV10 then relaxed each glass's atoms and volume at 0 K. The melts were cooled under a load, which was chosen to bring six trial glasses near their measured densities. So fast a quench leaves more disorder than a real glass has, and the composition may really crystallise or unmix. VASP then calculated the cells in r²SCAN+rVV10 at one k-point, without spin. A learned potential proposes how the ions follow a strain or a field, and directions in which it slides are pinned. That can leave one cell's modulus a fifth too high. The moduli are Voigt's averages, an upper bound. Neighbours are counted within 0.4 Å of the sum of their covalent radii but not across four-membered rings, and their means are over the atoms. The mean bond length averages each kind of bond's median. The formation energy is from the elements' crystals and molecules, with no correction. The electrons' responses are plain r²SCAN's. The spectrum is of independent electrons on a finer mesh, with the empty bands raised by HSE06's shift. Tauc's line is fitted where α is 100,000 to 400,000 per cm. The index is at 1550 nm, from that spectrum alone. The index leaves out the defects' absorption, below the Tauc gap or under 0.25 eV in r²SCAN. A nearly gapless cell's index can be a fifth from the others'.", "check_against_measurements": {"summary": "Against measurements on chalcogenide films and glasses, this method's mean error, and its root-mean-square error in a change, were: density 3% low and 4% (32 cases, and 1 with no value); Young's modulus 14% low and 20% (32 cases); index 7% high and 11% (18 cases); dielectric constant κ 4% high and 24% (8 cases, and 2 with no value); Tauc gap 22% low and 29% (27 cases). Over amorphous materials of all sorts, they were 1% high and 2% for 50 bond lengths, and 1% high and 13% for 53 coordination numbers. Between like materials the Tauc gap did no better than predicting no change. There were too few cases to judge dielectric constant κ. No formation energy or thermal conductivity was compared.", "properties": {"density": {"bar": "met", "least_change_taken_as_resolved": "10%"}, "Young's modulus": {"bar": "missed, with an error in a change of 20%, against a bar of 13% and 44% for predicting no change", "least_change_taken_as_resolved": "22%"}, "refractive index": {"bar": "missed, with an error in a change of 11%, against a bar of 3.5% and 22% for predicting no change", "least_change_taken_as_resolved": "13%"}, "mean bond length": {"bar": "missed, with an error in a change of 2.7% among films, against a bar of 2% and 22% for predicting no change", "least_change_taken_as_resolved": "4%"}, "mean coordination number": {"bar": "missed, with an error in a change of 13% (15% among films), against a bar of 10% and 69% for predicting no change", "least_change_taken_as_resolved": "17%"}}, "failed": {"Tauc gap, between like materials": "an error in a change of 29%, against a bar of 9% and 24% for predicting no change"}}, "remarks": ["Tauc's line is fitted to the cells' mean r²SCAN spectrum of independent electrons, raised by that much, where α is 100,000 to 400,000 cm⁻¹."], "density_g_per_cm3": {"mean": 4.052, "standard_error": 0.024, "cells": 6}, "youngs_modulus_gpa": {"mean": 14.061, "standard_error": 0.721, "cells": 6}, "refractive_index": {"mean": 2.399, "standard_error": 0.024, "cells": 4}, "static_dielectric_constant": {"mean": 7.644, "standard_error": 0.286, "cells": 4}, "tauc_gap_ev": {"mean": 1.705, "standard_error": 0.116, "cells": 4}, "mean_coordination": {"mean": 2.607, "standard_error": 0.004, "cells": 6}, "mean_bond_length_angstrom": {"mean": 2.377, "standard_error": 0.0, "cells": 6}, "formation_energy_ev_per_atom": {"mean": -0.183, "standard_error": 0.002, "cells": 6}, "neighbours": {"Ge": {"Se": {"number": 3.989, "median_distance_angstrom": 2.379}}, "Se": {"Ge": {"number": 1.71, "median_distance_angstrom": 2.379}, "Se": {"number": 0.305, "median_distance_angstrom": 2.353}}}, "spectrum": {"note": "Near and below the gap it includes the defect states that so fast a quench leaves.", "photon_energy_ev": [0.7, 1.2, 1.7, 2.2, 2.7, 3.2, 3.7, 4.2, 4.7], "epsilon_2": [0.0, 0.0, 0.059, 0.721, 2.345, 4.447, 5.167, 4.752, 4.94]}, "notes_on_the_results": {"remarks": ["HSE06's highest filled and lowest empty levels at Γ, which may be a defect's, lie 1.86, 2.10, 1.55, 1.52 eV apart in the cells. It puts the six levels on each side of the gap 0.61 eV further apart, on average, than r²SCAN does.", "The cells' own indices are 2.408, 2.328, 2.441, 2.420, and those cells' mean density is 4.055 g/cm³."]}, "run_times": ["melt and quench on a learned NEP in LAMMPS, and an anneal on PET-MAD-S 1.6, 6 runs (100 atoms): 702 to 845 s each on 4 vCPUs (AMD EPYC, Intel Xeon).", "r²SCAN+rVV10 relaxation in VASP, 6 runs (100 atoms): 324 to 1,566 s each on 16 vCPUs (AMD EPYC, Intel Xeon).", "r²SCAN response to a field in VASP, 4 runs (100 atoms): 1,149 to 2,587 s each on 16 vCPUs (AMD EPYC, Intel Xeon).", "r²SCAN+rVV10 force constants in VASP, 4 runs (100 atoms): 496 to 670 s each on 16 vCPUs (AMD EPYC).", "r²SCAN+rVV10 elastic constants in VASP, 6 runs (100 atoms): 757 to 1,183 s each on 16 vCPUs (AMD EPYC, Intel Xeon).", "HSE06 levels in VASP, 4 runs (100 atoms): 161 to 279 s each on 16 vCPUs (AMD EPYC, Intel Xeon).", "r²SCAN optical spectrum in VASP, 4 runs (100 atoms): 405 to 673 s each on 16 vCPUs (AMD EPYC, Intel Xeon)."]}